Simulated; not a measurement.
{"formula": "Bi(CO3)F", "space_group": "P-62m", "property": "Seebeck coefficient against doping and temperature", "of": {"carriers": "electrons"}, "method": {"name": "Boltzmann equation at a constant relaxation time, on r²SCAN's bands with spin–orbit coupling", "program": "The DFT code and BoltzTraP2 26.3.1", "known_error": "In our only tests with gaps over 1 eV in r²SCAN, on three oxides and TiCoSb, whose gaps reach 2.2 eV, it fell short of all 14 measured coefficients, typically by a third."}, "notes": ["BoltzTraP2 interpolated the bands from 73 k-points that symmetry leaves distinct, and misses further points near the edges by about 1 meV.", "Each mass is that of one parabolic band with as many electrons and the same conductivity or Seebeck coefficient.", "The values without an axis are for grains of all orientations side by side.", "While one sign of carrier conducts, the coefficient depends on how the relaxation time changes with energy, and not on its length. The second set of values has scattering in proportion to the density of states, which in doped crystals missed measurements by more, nearly always falling short, and sometimes had the wrong sign.", "The highest power factor is sought among the dopings of 10¹⁷ to 10²¹ per cm³ that give the coefficient the carriers' own sign, and leave the Fermi level within 0.5 eV of the gap.", "Doping only moves the Fermi level in the static crystal's bands, which is crude at 10²¹ per cm³. Phonon drag and polarons are left out, and whether the crystal can be so doped or so heated isn't calculated.", "The remaining notes are on the crystal's structure and ground state.", "With spin–orbit coupling a gap in r²SCAN is usually too narrow, so it needn't be nearer the real one than the gap without."], "structure": {"cell": {"a": 7.118, "c": 4.836}, "sites": [["Bi", "3f", 0.3235, 0, 0], ["C", "3g", 0.6077, 0, 0.5], ["O", "3g", 0.4258, 0, 0.5], ["O", "6i", 0.6931, 0, 0.2677], ["F", "1a", 0, 0, 0], ["F", "2c", "1/3", "2/3", 0]], "relaxed_in": "r²SCAN", "starting_structure": "a guess, made by putting other elements into another crystal's structure, and relaxing or resizing it with learned potentials"}, "values": {"net_doping_per_cm3": [1e+18, 1e+19, 1e+20, 1e+21], "seebeck_coefficient_microvolt_per_K": {"300 K": [-565, -367, -177, -59], "600 K": [-656, -458, -264, -110], "900 K": [-716, -518, -323, -147]}, "seebeck_coefficient_with_scattering_by_density_of_states_microvolt_per_K": {"300 K": [-522, -326, -141, -5], "600 K": [-599, -401, -206, -32], "900 K": [-648, -449, -253, -68]}, "seebeck_coefficient_by_axis_microvolt_per_K": {"a": {"300 K": [-577, -379, -188, -64], "600 K": [-667, -469, -274, -110], "900 K": [-721, -522, -326, -144]}, "c": {"300 K": [-555, -358, -168, -53], "600 K": [-646, -448, -255, -111], "900 K": [-712, -514, -319, -150]}}, "conductivity_over_relaxation_time_1e18_per_ohm_m_s": {"300 K": [0.018, 0.18, 1.8, 15], "600 K": [0.017, 0.17, 1.6, 13], "900 K": [0.014, 0.14, 1.3, 11]}, "conductivity_over_relaxation_time_by_axis_1e18_per_ohm_m_s": {"a": {"300 K": [0.012, 0.12, 1.2, 13], "600 K": [0.012, 0.12, 1.2, 11], "900 K": [0.01, 0.1, 1.0, 8.5]}, "c": {"300 K": [0.031, 0.31, 3.0, 21], "600 K": [0.026, 0.26, 2.5, 19], "900 K": [0.02, 0.2, 2.0, 16]}}, "fermi_level_above_the_conduction_band_bottom_eV": {"300 K": [-0.11, -0.04, 0.03, 0.19], "600 K": [-0.27, -0.15, -0.02, 0.16], "900 K": [-0.46, -0.28, -0.1, 0.12]}, "conductivity_mass_in_electron_masses": {"300 K": [1.5, 1.5, 1.5, 1.8], "600 K": [1.7, 1.7, 1.7, 2.1], "900 K": [2.1, 2.1, 2.1, 2.6]}, "seebeck_mass_in_electron_masses": {"300 K": [1.7, 1.7, 1.7, 2.0], "600 K": [1.8, 1.8, 1.8, 2.0], "900 K": [1.9, 1.9, 1.9, 2.0]}, "highest_power_factor_over_relaxation_time_1e10_W_per_m_K2_s": {"300 K": 5.8, "600 K": 16, "900 K": 24}, "doping_at_that_power_factor_per_cm3": {"300 K": 1e+20, "600 K": 8e+20, "900 K": 8e+20}, "seebeck_coefficient_at_that_power_factor_microvolt_per_K": {"300 K": -148, "600 K": -124, "900 K": -163}, "gap_of_these_bands_eV": 3.02}, "ground_state": {"method": "r²SCAN", "program": "dft", "energy_above_hull_meV_per_atom": 13, "magnetic_order": "none"}, "notes_on_the_results": {"notes": ["The bands have a gap of 3.02 eV, against a gap of 3.83 eV without spin–orbit coupling.", "Within 0.3 eV of their bottom, the conduction bands have minima at Γ (one valley), at a point near k = (0.35, 0, 0.5) (6 valleys, in one spin–orbit branch, 0.24 eV higher), at A (one valley, in one spin–orbit branch, 0.27 eV higher) and at L (3 valleys, in one spin–orbit branch, 0.27 eV higher). Here k is in the reciprocal axes of the conventional cell. Valleys with a barrier of under 15 meV between them count as one. Where the coupling parts the spins, a valley that is named for a point may lie beside it.", "The remaining notes are on the crystal's structure and ground state.", "Without spin–orbit coupling, a wide gap in r²SCAN of an oxide of Bi is typically within about 10% of the measured edge of absorption."]}, "run_times": {"this_property": ["r²SCAN+SOC single point with band energies, 2 runs (18 atoms, 80 k-points): 32 s (bands at 30 k-points) and 34 s (bands at 71 k-points) on 16 vCPUs.", "BoltzTraP2, band interpolation and Boltzmann transport (18 atoms, 20 bands, 73 irreducible k-points): 5 s on 4 vCPUs (AMD EPYC).", "BoltzTraP2, band interpolation and search for valleys (18 atoms, 20 bands, 73 irreducible k-points): 2 s on 4 vCPUs (AMD EPYC).", "Together these used 18 vCPU-minutes."]}}